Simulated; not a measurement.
{"formula": "LaTe3", "space_group": "Cmcm", "property": "sound speeds, the Debye temperature, and rough estimates of the thermal conductivity", "method": {"name": "Christoffel's equation for sound, starting from the crystal as relaxed in vdW-DF2", "program": "VASP 6.6.1", "run_in": "vdW-DF2", "by_quantity": ["Debye temperature, longitudinal speed of sound, transverse speed of sound: vdW-DF2, from the elastic constants"], "in_general": "The elastic constants, from strained cells in the ground state's own method, give the speeds and the Debye temperature. Cahill's model gives the conductivity of a glass, and Slack's formula a rough one for the crystal, with no scattering calculated and the anharmonicity guessed from Poisson's ratio. In our test on 51 measured crystals, with r²SCAN's elastic constants, Slack's was typically off by a factor of 2.6, either way. The ground state's own program gives the stresses. Our own scripts fit the elastic constants to them, and apply the published formulas."}, "caution": "Some of these results are doubtful; see the notes after them.", "structure": {"cell": {"a": 4.597, "b": 27.836, "c": 4.597}, "sites": [["La", "4c", 0, 0.1706, 0.25], ["Te", "4c", 0, 0.2952, 0.25], ["Te", "4c", 0, 0.573, 0.25], ["Te", "4c", 0, 0.9272, 0.25]], "relaxed_in": "vdW-DF2", "starting_structure": "a calculated one from the Materials Project"}, "values": {"longitudinal_sound_speed_of_a_polycrystal_in_km/s": 2.89, "shear_sound_speed_of_a_polycrystal_in_km/s": 1.52, "Debye_mean_of_the_sound_speeds_in_km/s": 1.57, "highest_sound_speed_in_any_direction_in_km/s": 3.88, "lowest_sound_speed_in_any_direction_in_km/s": 0.98, "acoustic_impedance_of_a_polycrystal_in_MRayl": 17.0, "Debye_temperature_from_the_elastic_constants_in_K": 141, "least_lattice_thermal_conductivity_at_300_K_by_Cahill's_model_in_W/(m_K)": 0.29, "lattice_thermal_conductivity_at_300_K_by_Slack's_formula_in_W/(m_K)": null}, "notes_on_the_results": {"notes": ["Sound, from the elastic constants by VASP's vdW-DF2: in a polycrystal 2.89 km/s lengthwise and 1.52 in shear, from a bulk modulus of 30.9 GPa, a shear modulus of 13.6 GPa and a density of 5.89 g/cm³. Its acoustic impedance is 17.0 MRayl.", "The three waves' speeds in km/s are 3.52, 2.36 and 0.98 along a; 2.56, 0.98 and 0.98 along b. Over all directions they range from 0.98 to 3.88.", "Debye temperature: 141 K, from a mean speed of 1.57 km/s, which is over the single crystal's directions and weights the slowest waves most.", "Cahill's model gives 0.29 W/(m K) at 300 K for the conductivity that its lattice would have as a glass, which is roughly the least that it could have.", "In vdW-DF2 it is a metal, whose electrons carry and scatter heat, so Slack's estimate is left out.", "A strain moves atoms by up to 0.12 Å, so a constant may depend on the strain's size."]}, "run_times": {"this_calculation": ["The learned potential PET-OMat, finite-difference Hessian to precondition DFT's relaxation, 7 runs (8 atoms): 8 to 11 s each on 4 vCPUs, summing to 72 s.", "VASP, vdW-DF2 relaxation in a fixed cell for the elastic constants, 7 runs (8 atoms, 15×15×15 k-mesh): from 42 min (3 steps) to 3.9 h (5 steps) on 16 vCPUs, summing to 15 h.", "VASP, vdW-DF2 single point for the elastic constants (8 atoms, 15×15×15 k-mesh): 32 min on 16 vCPUs (AMD EPYC).", "Together these used 250 vCPU-hours."]}}